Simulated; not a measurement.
{"formula": "SnPTe3", "space_group": "Pc", "property": "Mössbauer parameters", "of": {"nucleus": "119Sn"}, "method": {"name": "r²SCAN+rVV10", "program": "dft", "known_error": "In our tests its isomer shifts missed 27 measured ones by 0.12 mm/s on average, and its splittings were typically a quarter off, and too large for tin(II)."}, "notes": ["The parameters are for atoms at rest. Velocities are for the γ ray of 23.87 keV. The splitting has the sign of eQVzz, for the excited level's tabulated quadrupole moment Q of −132 mb (Stone, IAEA, INDC(NDS)-0833, 2021). A site's number counts its element's sites in the structure's order.", "The isomer shift is against CaSnO₃ or SnO₂, from the density at the nucleus by a straight line that is fitted to the measured shifts of 27 sites. How well it ranks similar crystals hasn't been tested.", "Spin–orbit coupling is left out, which can move the gradients at and beside Sn and Te. In our tests it moved some heavy elements' by next to nothing, and Bi's in Bi₂Se₃ by over half.", "The remaining notes are on the crystal's structure and ground state.", "Without spin–orbit coupling, a narrow gap in r²SCAN+rVV10 of a compound of Sb, Te, Hg or Tl can be too wide as well as too narrow."], "caution": "The crystal's structure or ground state is in some doubt; see the notes after the results.", "values": {"sites": {"Sn1": {"isomer_shift_mm_per_s": 3.56, "quadrupole_splitting_mm_per_s": 0.36, "Vzz_1e21_V_per_m2": -4.29, "asymmetry": 0.05, "Vzz_axis": "towards a neighbouring Te"}, "Sn2": {"isomer_shift_mm_per_s": 3.6, "quadrupole_splitting_mm_per_s": -0.36, "Vzz_1e21_V_per_m2": 4.04, "asymmetry": 0.69, "Vzz_axis": "towards a neighbouring Te"}}, "mean_isomer_shift_mm_per_s": 3.58}, "structure": {"cell": {"a": 7.403, "b": 8.181, "c": 12.615, "beta": 124.61}, "sites": [["Sn", "2a", 0, 0.1383, 0], ["Sn", "2a", 0.4657, 0.3499, 0.5019], ["P", "2a", 0.0749, 0.346, 0.6428], ["P", "2a", 0.3149, 0.1483, 0.7675], ["Te", "2a", 0.0868, 0.072, 0.2613], ["Te", "2a", 0.3207, 0.4476, 0.1514], ["Te", "2a", 0.4723, 0.0354, 0.6531], ["Te", "2a", 0.5781, 0.272, 0.9808], ["Te", "2a", 0.8036, 0.2177, 0.4332], ["Te", "2a", 0.9006, 0.4521, 0.7472]], "relaxed_in": "r²SCAN+rVV10", "starting_structure": "a guess, made by putting other elements into another crystal's structure, and relaxing or resizing it with learned potentials"}, "ground_state": {"method": "r²SCAN+rVV10", "program": "dft", "energy_above_hull_meV_per_atom": 75, "magnetic_order": "none"}, "notes_on_the_results": {"notes": ["By Löwdin's projections, Sn1's valence shell holds 1.91 s and 1.91 p electrons, of which the p orbital along the axis of Vzz holds 0.67 electrons, and the two across it 0.62 each on average; Sn2's valence shell holds 1.92 s and 1.90 p electrons, of which the p orbital along the axis of Vzz holds 0.61 electrons, and the two across it 0.64 each on average. These counts move charge from anions to cations, so they compare only between sites with like neighbours, and to about 0.03 electron. In our tests an imbalance of under 0.2 electron followed the gradient poorly. In a few test crystals an s electron was worth about +3.6 mm/s of shift, and a p electron −0.4.", "The remaining notes are on the crystal's structure and ground state.", "Learned potentials relaxed some other structures of this formula and put them higher, and DFT didn't calculate them, so one may still be lower."]}, "run_times": {"this_property": ["r²SCAN+rVV10 single point with electric field gradients (20 atoms, 72 k-points): 30 s on 16 vCPUs (AMD EPYC).", "r²SCAN+rVV10 single point (20 atoms, 72 k-points): 51 s on 16 vCPUs (AMD EPYC).", "Together these used 22 vCPU-minutes."]}}